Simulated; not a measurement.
{"formula": "Sr4CoRe2O12", "space_group": "R-3m", "property": "effective masses", "method": {"name": "r²SCAN+U without spin–orbit coupling or phonons, as the bare bands' conductivity masses, averaged over each edge's carriers at 300 K", "program": "The DFT code and BoltzTraP2 26.3.1"}, "notes": ["A carrier's mass is the harmonic mean over directions.", "The distance to the next band is the least at one k-point, among the states within 0.1 eV of the edge.", "The masses are averaged over magnetic domains.", "Spin–orbit coupling on its heavy atoms can change the masses markedly.", "The moments are held in their order, which a real crystal may have lost at 300 K. Another order, even of nearly the same energy, can halve or double a heavy mass.", "Values are capped at 50 mₑ. A heavier mass is only rough, and the interpolation's noise can make it far too light.", "These masses can depend strongly on the U, and with the same U two codes differed by a quarter in one of our tests. Real carriers in such a crystal may hop as small polarons, which are left out.", "The remaining notes are on the crystal's structure and ground state.", "In our tests on oxides, the gap in r²SCAN with a U missed measured ones by 0.5 eV on average, and was about as often too wide as too narrow.", "r²SCAN+U can choose the wrong magnetic order, or give one to a crystal that really has none."], "caution": "Some of these results are doubtful; see the notes after them.", "values": {"electron_mass_mₑ": 2.4, "electron_masses_by_direction_mₑ": {"in the ab plane": 1.9, "along c": 5.3}, "electron_density_of_states_mass_mₑ": 2.7, "effective_density_of_conduction_states_at_300_K_per_cm3": 1.1e+20, "distance_to_the_next_conduction_band_of_its_spin_eV": 0.02, "hole_mass_mₑ": 6.3, "hole_masses_by_direction_mₑ": {"in the ab plane": 4.2, "along c": "over 50"}, "hole_density_of_states_mass_mₑ": 7.5, "effective_density_of_valence_states_at_300_K_per_cm3": 5.1e+20, "distance_to_the_next_valence_band_of_its_spin_eV": 0.07}, "structure": {"cell": {"a": 5.54, "c": 26.85}, "sites": [["Sr", "6c", 0, 0, 0.1326], ["Sr", "6c", 0, 0, 0.2918], ["Co", "3a", 0, 0, 0], ["Re", "6c", 0, 0, 0.4209], ["O", "18h", 0.1584, 0.8416, 0.623], ["O", "18h", 0.1623, 0.8377, 0.4564]], "relaxed_in": "r²SCAN+U (U = 2.3 eV on Co)", "starting_structure": "a calculated one from the Open Quantum Materials Database"}, "ground_state": {"method": "r²SCAN+U", "program": "dft", "energy_above_hull_meV_per_atom": 0, "magnetic_order": "antiferromagnetic"}, "notes_on_the_results": {"notes": ["Holes: 4.18 mₑ in the ab plane and over 680 along c, with a harmonic mean of 6.25. Their density-of-states mass, with all bands and valleys, is 7.48 mₑ. At the edge's own wavevector, the next band of its spin lies 0.19 eV lower. Among the states within 0.1 eV of the edge, that vertical distance falls to about 0.07 eV.", "The magnetic cell is twice as large as the crystal's primitive cell. That folds the bands, so the next band can be the same one, brought from another wavevector."], "on_the_method": {"known_error": "We have no test on magnets or on bands as narrow as its holes', whose masses depend strongly on the functional and the U, and whose real carriers often hop as small polarons."}}, "run_times": {"this_property": ["r²SCAN+U single point with band energies, 5 runs (38 atoms, 100 k-points, spin-polarised): from 50 s (bands at 42 k-points) to 2.7 min (bands at 320 k-points) on 16 vCPUs (AMD EPYC), summing to 9.9 min.", "BoltzTraP2, band interpolation and Boltzmann transport (38 atoms, 20 bands, 466 irreducible k-points): 7 s on 4 vCPUs (AMD EPYC).", "Together these used 2.7 vCPU-hours."]}}